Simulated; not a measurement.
{"formula": "Ag2Au3Sn2", "space_group": "C2/m", "property": "relaxed structure and formation energy", "method": {"name": "r²SCAN", "program": "dft", "known_error": "On alloys and other crystals with few anions or none in our tests, it missed measured formation enthalpies by 0.05 eV per atom and volumes by 1.5% on average. Its competing phases and elements may have used any of our builds. Put on one zero, their energies agreed within 0.13 meV per atom in nine of ten, but about one magnetic run in fifty ended in another state."}, "notes": ["The values with spin–orbit coupling rest on a further run, with no atom moved. All the others leave it out.", "The hull is built from a list of measured and predicted phases of these elements, in the same method. Most of those were relaxed by a learned potential and then loosely by DFT, which in a few left the potential's cell as it was.", "In our tests the cohesive energies of 22 transition metals missed by 0.4 eV per atom on average, and a compound carries its elements' errors in proportion.", "The states at the Fermi level are averaged over about 0.1 eV.", "A label such as Au1 counts that element's sites, in the structure's order.", "The formation energy is relative to fcc Ag, fcc Au and grey Sn.", "Our list of phases has no other structure of this formula, so none was compared.", "r²SCAN puts grey tin, the reference for Sn, about 0.1 eV per atom too far below white tin, the metal (against the real difference in Mehl et al., arXiv:2010.07168). So a metal's formation energy can be about 0.1 eV too high for each Sn atom, as our fit to measured intermetallics also finds, with a wide scatter. That changes its energy above the hull only where elemental Sn is a competing phase."], "values": {"formation_energy_eV_per_atom": -0.015, "energy_above_hull_meV_per_atom": 88, "cohesive_energy_eV_per_atom": 3.23, "band_gap_eV": 0.0, "states_at_fermi_level_per_eV_per_atom": 0.33, "unenhanced_sommerfeld_coefficient_mJ_per_K2_per_mol_of_atoms": 0.77, "density_g_per_cm3": 12.24, "volume_Å3_per_atom": 20.24, "magnetic_order": "none", "formation_energy_with_spin_orbit_eV_per_atom": -0.012, "band_gap_with_spin_orbit_eV": 0.0, "states_at_fermi_level_with_spin_orbit_per_eV_per_atom": 0.33, "dimensions_of_bonding": 3, "is_polar": false, "nearest_neighbours_Å": {"Au–Au": 2.76, "Au–Sn": 2.76, "Ag–Au": 2.86}, "neighbours": {"Ag": "6 Au (2 at 2.86, 2 at 2.94 and 2 at 3.03 Å), 3 Sn (1 at 2.88 and 2 at 3.12 Å) and 1 Ag at 2.97 Å", "Au1": "2 Au at 2.76 Å, 4 Sn at 2.93 Å and 4 Ag at 3.03 Å", "Au2": "3 Sn (1 at 2.76 and 2 at 2.91 Å), 4 Au (1 at 2.76, 1 at 3.17 and 2 at 3.49 Å) and 4 Ag (2 at 2.86 and 2 at 2.94 Å)", "Sn": "5 Au (1 at 2.76, 2 at 2.91 and 2 at 2.93 Å) and 3 Ag (1 at 2.88 and 2 at 3.12 Å)"}, "shortest_distances_of_other_pairs_Å": {"Sn–Sn": 3.6}, "lowest_mixture_of_other_formulas": [{"formula": "AuSn", "space_group": "P6_3/mmc", "share_of_atoms": 0.571, "formation_energy_eV_per_atom": -0.13, "structure_is_from": "the Materials Project"}, {"formula": "Ag3Au", "space_group": "Pm-3m", "share_of_atoms": 0.229, "formation_energy_eV_per_atom": -0.059, "structure_is_from": "the Materials Project"}, {"formula": "Ag4Au3", "space_group": "Immm", "share_of_atoms": 0.2, "formation_energy_eV_per_atom": -0.074, "structure_is_from": "Alexandria"}], "energy_above_that_mixture_meV_per_atom": 88}, "structure": {"cell": {"a": 11.701, "b": 3.851, "c": 6.673, "beta": 109.57}, "sites": [["Ag", "4i", 0.4179, 0, 0.2753], ["Au", "2a", 0, 0, 0], ["Au", "4i", 0.1182, 0, 0.4343], ["Sn", "4i", 0.3033, 0, 0.8208]], "relaxed_in": "r²SCAN", "before_relaxation": {"source": "a calculated one from the Alexandria database", "space_group": "C2/m", "cell": {"a": 11.177, "b": 3.953, "c": 6.787, "beta": 107.26}, "sites": [["Ag", "4i", 0.424, 0, 0.284], ["Au", "2a", 0, 0, 0], ["Au", "4i", 0.1287, 0, 0.4333], ["Sn", "4i", 0.3002, 0, 0.8335]]}}, "notes_on_the_results": {"notes": ["DFT reaches this structure both by itself and after a learned potential has taken the relaxation's first steps. No distortion of lower symmetry was looked for, except any that an order of spins or orbitals brings, so the crystal may be unstable against one.", "No lower state came from starting with parallel or opposed spins."]}, "run_times": {"relaxation_and_ground_state": ["The learned potential PET-MAD, first guess at the structure, which DFT may not use (7 atoms): 20 s on 4 vCPUs (AMD EPYC).", "r²SCAN single point, 9 runs (7 atoms): from 10 s (72 k-points, spin-polarised) to 29 s (240 k-points, spin-polarised, light settings) on 4 vCPUs (AMD EPYC), summing to 2.6 min.", "r²SCAN single point, 5 runs: from 9 s (14 atoms, 120 k-points, spin-polarised, light settings) to 28 s (14 atoms, 144 k-points, spin-polarised, light settings) on 16 vCPUs (AMD EPYC), summing to 72 s.", "r²SCAN relaxation, 2 runs (7 atoms): 18 s (288 k-points, 10 steps) and 21 s (720 k-points, 6 steps) on 16 vCPUs.", "r²SCAN relaxation (7 atoms, 120 k-points, 5 steps): 13 s on 4 vCPUs (AMD EPYC).", "r²SCAN single point with band energies (7 atoms, 300 k-points, bands at 424 k-points): 9 s on 16 vCPUs (AMD EPYC).", "r²SCAN single point with density of states (7 atoms, 160 k-points, 1,280-point k-mesh for the density of states): 6 s on 16 vCPUs (AMD EPYC).", "r²SCAN+SOC single point with density of states (7 atoms, 160 k-points, 1,280-point k-mesh for the density of states): 23 s on 16 vCPUs (AMD EPYC).", "Together these used 52 vCPU-minutes."]}}